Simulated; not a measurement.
{"formula": "Rb3Cl2F", "space_group": "Immm", "property": "orbital make-up of the electronic states", "method": {"name": "r²SCAN+rVV10, with Löwdin's projections of the states", "program": "our DFT code", "known_error": "In our tests on 61 crystals, our DFT code and VASP agreed within 0.05 eV on a centre and 1 point on a share nine times in ten, but another choice of orbitals often changes a share by 10 to 60% of itself, and typically moves a centre by 0.1 eV, or by 0.3 for an early metal's d and 0.7 for a metal's p."}, "notes": ["Our DFT code projects the states on free atoms' orbitals, made orthogonal by Löwdin's method, and our own script averages over energy, so counts and shares are approximate.", "A shell's centre is the mean energy of the middle 80% of its filled states, over all its element's atoms, and its marks are the means around their 10% and 90% points. Its count includes its share of the bonds, so a formally empty shell has one too.", "What a shell has below the lowest energy that is counted, as in the 2s bands of N, O and F, is left out, so its count can be short.", "Energies are from the valence-band top, and states are counted down to −12 eV, or −17 for Rb 4p. A shell may have gaps between its marks, so its centre is a mean and needn't be a level. Weight in a distant band can pull a mark far out, and the centre too.", "The shares of the highest filled and the lowest empty state are means over any states that are degenerate with them. Those within 0.3 eV can differ, since a flatter band nearby can outweigh that state.", "These states are calculated without spin–orbit coupling, which would split Rb 4p.", "The remaining notes are on the crystal's structure and ground state.", "The gap of a halide in r²SCAN+rVV10 is typically 25 to 35% too narrow, by our tests."], "caution": "Some of these results are doubtful; see the notes after them.", "structure": {"cell": {"a": 4.33, "b": 6.325, "c": 13.302}, "sites": [["Rb", "2a", 0, 0, 0], ["Rb", "4i", 0, 0, 0.3592], ["Cl", "4j", 0.5, 0, 0.1747], ["F", "2d", 0.5, 0, 0.5]], "relaxed_in": "r²SCAN+rVV10", "starting_structure": "a calculated one from the Alexandria database"}, "values": {"filled_shells": {"Rb 4p": {"electrons_per_atom": 6.0, "centre_eV": -8.2, "lower_mark_eV": -8.5, "upper_mark_eV": -8.0}, "Cl 3p": {"electrons_per_atom": 5.8, "centre_eV": -0.41, "lower_mark_eV": -0.8, "upper_mark_eV": -0.2}, "F 2p": {"electrons_per_atom": 5.8, "centre_eV": -0.73, "lower_mark_eV": -0.9, "upper_mark_eV": -0.5}}, "shares_within_0.3_eV_of_the_valence_band_top_percent": {"Cl 3p": 96, "F 2p": 2, "the rest": 3}, "shares_within_0.3_eV_of_the_conduction_band_bottom_percent": {"Cl 3p": 1, "the rest": 98}, "shares_of_the_highest_filled_state_percent": {"Cl 3p": 97, "F 2p": 2, "the rest": 1}, "shares_of_the_lowest_empty_state_percent": {"the rest": 100}}, "ground_state": {"method": "r²SCAN+rVV10", "program": "our DFT code", "energy_above_hull_meV_per_atom": 49, "magnetic_order": "none"}, "notes_on_the_results": {"notes": ["The highest energy at which Rb 4p holds most of the states is −7.90 eV, and the next band begins 6.80 eV above that.", "The rest of the states lies in shells that aren't named, such as most elements' outer s, or in no orbital, as between the atoms. At the conduction-band bottom it is so large that the named shells are a poor description. Most metals' empty p shells aren't projected on, so their neighbours' counts and shares take in part of that weight."]}, "run_times": {"this_property": ["Our DFT code, r²SCAN+rVV10 single point with density of states (6 atoms, 6×6×6 k-mesh, 14×14×14 k-mesh for the density of states): 25 s on 16 vCPUs (Intel Xeon)."]}}